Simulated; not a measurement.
{"material": "amorphous SiO₂/largely crystalline HfO₂ with an oxide layer of 75% Al and 25% Pb", "family": "dipole layers between amorphous silica and largely crystalline hafnia", "design": {"dopant": "Pb", "codopant": "Al", "share": 75}, "added_cations_1e14_per_cm2": {"Al": 5.44, "Pb": 1.81}, "method": "Learned potentials made this structure. NEP89 quenched the two films, and PET-MAD relaxed them, and then, with every mass set to 25 u, melted the middle of the stack at 5000 K, held it at 3200 K for 4.5 ps, cooled it to 1400 K in 9 ps and then to 100 K, and relaxed it. r²SCAN at 500 eV (PAW, Γ point, dipole correction) then relaxed it for up to 12 steps, towards 0.12 eV/Å. Atoms tagged 0 stayed where the potentials put them, and those tagged 2 moved as one body. The undoped stacks' and crystalline oxides' values were calculated beforehand in the DFT code, with the same PAW files. A threshold shift is the vacuum step of a blank, which is the same stack with a layer of HfO₂, less this stack's.", "check_against_measurements": "This method missed its check: for six elements, differences between mean shifts were 0.32 V off, where 0.25 was allowed and predicting no change gives 0.44. That supports a large change's direction, and not its size. The other quantities are unchecked. Measured with Al alone, in other stacks: +40 mV for each 10¹⁴/cm² (Suarez-Segovia et al., IEEE Electron Device Letters), and +0.12 V for 0.56 nm of its oxide (Zheng et al., IEEE Transactions on Electron Devices, 2022). No measured shift was compared for Pb.", "limits": "There is no silicon channel, gate metal or fixed charge, and the layer was put at the interface by hand. The potentials have no explicit long-range electrostatics. PET-MAD's energies favour large dipoles more than r²SCAN's do, so it probably exaggerates differences between layers. The slab's free faces can set its gap. The melt's height is fixed by an assumed volume for each oxide, which the added thickness mostly repeats.", "note": "This is one small glass. Its step scatters from glass to glass by 0.6 to 1.2 V, depending on the layer, so only the mean of many is a prediction. A state's shares are as the DFT code divides it among the atoms, and another division would give other shares.", "zero_of_the_shifts": "The blank only adds HfO₂ to HfO₂, which should shift nothing, yet its vacuum step lies 0.26 ± 0.05 V from that of the stack with no layer, for an unknown cause. So the zero of these shifts is unsure by about that much, and those from the blank were mostly more negative than the measured ones. This layer's mean shift is negative from the blank and positive from the stack with no layer, so the calculation doesn't show which way it moves a threshold.", "threshold_shift_of_all_cells_V": {"mean": -0.208, "standard_error": 0.081, "cells": 128, "mean_from_the_stack_with_no_layer": 0.057}, "r2SCAN": {"vacuum_step_hafnia_less_silica_eV": 0.055, "slab_gap_eV": 3.673, "highest_filled_state_shares": {"Si": 0.0, "O": 0.95, "Hf": 0.04, "Al": 0.0, "Pb": 0.0}, "lowest_empty_state_shares": {"Si": 0.36, "O": 0.56, "Hf": 0.0, "Al": 0.0, "Pb": 0.08}, "threshold_shift_V": -1.655, "largest_force_left_eV_per_angstrom": 0.101, "dopants": {"Al": {"effective_coordination_number": 3.98, "oxygen_bond_angstrom": 1.773, "share_of_its_oxygens_on_Si": 0.47, "share_of_its_oxygens_on_Hf": 0.42}, "Pb": {"effective_coordination_number": 2.93, "oxygen_bond_angstrom": 2.304, "share_of_its_oxygens_on_Si": 0.5, "share_of_its_oxygens_on_Hf": 0.17}}, "Si_O_Si_bridges": 42, "oxygens_on_one_Si": 11, "O_O_bonds": 0}, "structure_from_the_learned_potentials": {"cell_angstrom": [10.5, 10.5, 29.0], "elements": "Si Si Si Si O Si O O O O O O O O Si O Si O O O O Si Si O Si O Si Si O Si O Si O O Si O O Si Si O Si O O O Si O Si O O O O O O O O Si O O O Si O O O O O O Si O O O Si O O O O Hf Hf Hf O O Hf O Hf O Hf O O Hf O O Hf Hf O O Hf Hf O O Hf Hf O O O O Hf O O Hf O Hf O O Hf O O O O O O O Hf O O O O Hf Hf O O O O O Hf Hf O O O O O O O O Hf Hf Al O O O Al Pb Al O Al Al O Al O O O Pb O O O", "tags": "1011010101001010100110011001000000101001000111001101111100101101010111101222222221111221111221211111112211122121212122121112112122111222121222221111111111111111111", "positions_angstrom": [[5.961, 8.699, 13.178], [0.029, 0.477, 6.407], [3.678, 2.425, 11.465], [1.478, 0.957, 10.059], [0.359, 4.674, 5.768], [10.013, 3.245, 10.749], [9.82, 3.483, 7.79], [8.403, 0.369, 12.778], [0.684, 6.24, 7.978], [7.095, 8.702, 11.989], [0.181, 1.954, 5.756], [3.672, 9.9, 8.059], [0.087, 7.014, 10.464], [10.15, 7.222, 5.779], [4.55, 3.815, 9.726], [7.643, 7.976, 5.857], [10.401, 5.861, 9.347], [6.54, 6.491, 7.655], [8.519, 3.264, 5.487], [2.757, 8.632, 10.355], [8.813, 6.033, 12.195], [5.299, 6.483, 8.667], [2.772, 0.63, 7.458], [3.82, 2.543, 13.057], [8.403, 9.65, 11.756], [7.267, 3.893, 7.709], [9.726, 9.904, 8.928], [3.165, 3.574, 14.223], [4.418, 3.445, 8.158], [9.18, 8.419, 6.283], [9.658, 9.838, 5.608], [4.358, 3.107, 6.588], [4.987, 6.878, 5.576], [2.139, 1.494, 8.686], [8.793, 4.633, 13.015], [1.559, 10.446, 6.616], [0.793, 9.073, 15.839], [0.732, 6.16, 6.348], [6.57, 6.749, 6.066], [5.159, 8.009, 9.239], [3.713, 6.039, 6.239], [9.44, 8.628, 7.902], [3.912, 6.239, 7.843], [5.124, 2.526, 10.614], [3.813, 8.86, 9.283], [1.615, 3.124, 14.256], [8.556, 4.02, 8.664], [9.779, 0.637, 7.852], [4.558, 8.829, 12.433], [7.378, 4.245, 13.592], [2.232, 6.563, 5.846], [0.35, 1.905, 10.662], [5.323, 5.276, 9.765], [9.656, 8.677, 12.173], [8.559, 3.138, 9.998], [10.004, 7.134, 11.973], [7.074, 5.351, 5.416], [8.817, 5.601, 8.987], [9.64, 3.494, 12.272], [9.993, 3.36, 6.179], [0.355, 4.482, 10.102], [2.751, 1.064, 11.123], [3.708, 4.437, 5.891], [0.689, 10.065, 9.702], [3.584, 1.677, 6.499], [9.847, 4.769, 14.355], [7.146, 3.866, 6.085], [3.139, 3.754, 10.599], [0.534, 6.812, 13.208], [8.623, 9.952, 10.129], [10.427, 6.276, 14.657], [5.812, 2.971, 5.854], [5.772, 3.206, 18.272], [0.83, 6.688, 23.531], [7.833, 6.687, 23.524], [4.333, 0.069, 22.053], [6.082, 2.733, 23.154], [7.832, 0.071, 22.055], [6.082, 4.204, 21.761], [9.584, 6.732, 21.568], [9.581, 2.733, 23.16], [6.313, 0.349, 17.735], [6.747, 6.482, 15.894], [0.669, 2.784, 19.461], [0.915, 9.514, 18.112], [6.084, 6.731, 21.568], [9.583, 4.204, 21.77], [4.327, 4.418, 17.412], [6.634, 1.75, 15.086], [4.357, 5.606, 19.919], [7.874, 9.55, 17.972], [7.833, 5.318, 22.051], [7.828, 3.881, 23.581], [0.885, 5.594, 19.904], [0.833, 5.32, 22.056], [7.714, 4.417, 18.292], [3.142, 7.817, 14.662], [9.639, 0.225, 17.993], [1.062, 4.331, 18.208], [2.502, 1.548, 19.374], [7.544, 4.504, 16.216], [9.554, 5.347, 18.111], [2.579, 1.484, 21.571], [2.581, 9.457, 21.77], [9.648, 1.485, 19.512], [0.854, 0.246, 19.958], [2.268, 0.432, 17.812], [0.83, 0.071, 22.057], [6.084, 1.481, 21.571], [5.958, 7.019, 19.53], [2.578, 6.735, 21.573], [9.076, 7.14, 15.058], [4.332, 5.319, 22.052], [4.839, 5.873, 15.887], [4.334, 6.686, 23.526], [2.401, 8.14, 17.633], [9.581, 9.455, 21.765], [4.333, 3.878, 23.579], [4.355, 0.82, 19.864], [6.083, 9.453, 21.764], [6.172, 1.523, 19.351], [7.807, 0.261, 19.893], [6.154, 5.76, 17.906], [0.832, 1.438, 23.531], [7.783, 5.561, 19.964], [9.616, 6.926, 19.41], [2.582, 2.733, 23.157], [5.889, 7.214, 14.015], [7.831, 9.129, 23.581], [0.829, 9.131, 23.582], [0.828, 8.089, 19.6], [8.082, 2.711, 19.215], [2.717, 6.993, 19.384], [2.581, 7.983, 23.158], [4.333, 9.128, 23.58], [0.832, 3.881, 23.584], [6.83, 8.094, 16.922], [7.832, 1.438, 23.53], [7.781, 8.088, 19.448], [4.331, 1.436, 23.526], [2.582, 4.205, 21.768], [9.582, 1.484, 21.574], [6.083, 7.981, 23.154], [9.581, 7.982, 23.154], [7.575, 3.195, 15.01], [3.446, 5.075, 13.674], [9.065, 2.231, 14.801], [1.037, 6.301, 15.775], [7.858, 0.523, 14.478], [4.923, 0.571, 15.836], [9.603, 8.643, 15.88], [2.687, 5.605, 17.833], [2.01, 7.772, 15.983], [0.078, 3.099, 15.051], [0.301, 3.37, 16.721], [4.207, 6.468, 14.356], [8.488, 9.946, 15.764], [4.389, 8.145, 19.463], [2.946, 3.216, 18.378], [2.471, 9.091, 12.723], [9.598, 8.207, 17.638], [3.906, 3.36, 15.687], [6.304, 9.867, 14.243]]}, "structure_after_r2SCAN": {"cell_angstrom": [10.5, 10.5, 29.0], "elements": "Si Si Si Si O Si O O O O O O O O Si O Si O O O O Si Si O Si O Si Si O Si O Si O O Si O O Si Si O Si O O O Si O Si O O O O O O O O Si O O O Si O O O O O O Si O O O Si O O O O Hf Hf Hf O O Hf O Hf O Hf O O Hf O O Hf Hf O O Hf Hf O O Hf Hf O O O O Hf O O Hf O Hf O O Hf O O O O O O O Hf O O O O Hf Hf O O O O O Hf Hf O O O O O O O O Hf Hf Al O O O Al Pb Al O Al Al O Al O O O Pb O O O", "tags": "1011010101001010100110011001000000101001000111001101111100101101010111101222222221111221111221211111112211122121212122121112112122111222121222221111111111111111111", "positions_angstrom": [[5.976, 8.988, 13.116], [0.029, 0.477, 6.407], [3.685, 2.455, 11.459], [1.473, 0.975, 10.065], [0.359, 4.674, 5.768], [10.04, 3.294, 10.744], [9.82, 3.483, 7.79], [8.472, 0.57, 12.679], [0.684, 6.24, 7.978], [7.092, 8.913, 11.917], [0.181, 1.954, 5.756], [3.672, 9.9, 8.059], [0.092, 7.115, 10.38], [10.15, 7.222, 5.779], [4.558, 3.823, 9.721], [7.643, 7.976, 5.857], [10.395, 5.895, 9.343], [6.54, 6.491, 7.655], [8.519, 3.264, 5.487], [2.771, 8.675, 10.39], [8.86, 6.181, 12.101], [5.299, 6.483, 8.667], [2.772, 0.63, 7.458], [3.84, 2.619, 13.041], [8.419, 9.817, 11.704], [7.267, 3.893, 7.709], [9.726, 9.904, 8.928], [3.251, 3.746, 14.161], [4.418, 3.445, 8.158], [9.18, 8.419, 6.283], [9.658, 9.838, 5.608], [4.358, 3.107, 6.588], [4.987, 6.878, 5.576], [2.139, 1.494, 8.686], [8.85, 4.798, 12.944], [1.559, 10.446, 6.616], [0.931, 9.285, 15.598], [0.732, 6.16, 6.348], [6.57, 6.749, 6.066], [5.152, 8.006, 9.246], [3.713, 6.039, 6.239], [9.44, 8.628, 7.902], [3.912, 6.239, 7.843], [5.125, 2.531, 10.599], [3.82, 8.881, 9.307], [1.683, 3.357, 14.214], [8.556, 4.02, 8.664], [9.779, 0.637, 7.852], [4.582, 9.297, 12.402], [7.416, 4.428, 13.471], [2.232, 6.563, 5.846], [0.357, 1.941, 10.657], [5.344, 5.273, 9.757], [9.666, 8.824, 12.094], [8.581, 3.153, 10.004], [10.042, 7.288, 11.895], [7.074, 5.351, 5.416], [8.817, 5.601, 8.987], [9.7, 3.628, 12.252], [9.993, 3.36, 6.179], [0.376, 4.525, 10.077], [2.747, 1.109, 11.121], [3.708, 4.437, 5.891], [0.684, 10.081, 9.704], [3.584, 1.677, 6.499], [9.894, 4.982, 14.275], [7.146, 3.866, 6.085], [3.145, 3.777, 10.582], [0.593, 6.977, 13.105], [8.597, 10.053, 10.069], [10.486, 6.484, 14.566], [5.812, 2.971, 5.854], [5.946, 3.547, 18.149], [1.021, 7.053, 23.343], [8.025, 7.052, 23.336], [4.524, 0.434, 21.866], [6.273, 3.098, 22.966], [8.024, 0.435, 21.867], [6.274, 4.569, 21.574], [9.776, 7.097, 21.381], [9.773, 3.098, 22.973], [6.474, 0.678, 17.574], [6.862, 6.796, 15.766], [0.858, 3.131, 19.33], [1.092, 9.862, 17.931], [6.275, 7.096, 21.38], [9.774, 4.569, 21.582], [4.485, 4.737, 17.309], [6.694, 1.996, 14.978], [4.54, 5.937, 19.702], [8.044, 9.894, 17.805], [8.024, 5.683, 21.863], [8.02, 4.246, 23.394], [1.066, 5.944, 19.713], [1.024, 5.685, 21.869], [7.902, 4.753, 18.13], [3.206, 7.932, 14.5], [9.827, 0.556, 17.802], [1.213, 4.658, 18.052], [2.684, 1.876, 19.198], [7.671, 4.804, 16.062], [9.722, 5.705, 17.942], [2.77, 1.849, 21.384], [2.773, 9.822, 21.582], [9.839, 1.832, 19.32], [1.043, 0.583, 19.757], [2.453, 0.769, 17.613], [1.022, 0.436, 21.869], [6.276, 1.846, 21.383], [6.143, 7.372, 19.346], [2.77, 7.1, 21.385], [9.158, 7.388, 14.942], [4.524, 5.684, 21.865], [4.974, 6.091, 15.739], [4.525, 7.05, 23.339], [2.559, 8.466, 17.438], [9.773, 9.82, 21.577], [4.524, 4.243, 23.392], [4.539, 1.158, 19.681], [6.274, 9.818, 21.576], [6.36, 1.863, 19.188], [8.006, 0.612, 19.702], [6.333, 6.096, 17.735], [1.023, 1.803, 23.344], [7.956, 5.914, 19.779], [9.795, 7.28, 19.236], [2.774, 3.097, 22.969], [5.914, 7.476, 13.876], [8.022, 9.494, 23.394], [1.02, 9.495, 23.394], [1.008, 8.444, 19.422], [8.274, 3.047, 19.019], [2.894, 7.333, 19.2], [2.772, 8.348, 22.97], [4.524, 9.492, 23.393], [1.024, 4.246, 23.396], [6.969, 8.41, 16.777], [8.024, 1.803, 23.343], [7.958, 8.442, 19.283], [4.523, 1.801, 23.338], [2.774, 4.57, 21.58], [9.773, 1.849, 21.387], [6.274, 8.346, 22.966], [9.773, 8.347, 22.967], [7.628, 3.439, 14.928], [3.576, 5.208, 13.528], [9.119, 2.463, 14.722], [1.105, 6.5, 15.676], [7.933, 0.783, 14.38], [4.988, 0.824, 15.754], [9.736, 8.911, 15.715], [2.837, 5.94, 17.64], [2.108, 7.958, 15.851], [0.138, 3.316, 14.997], [0.34, 3.614, 16.659], [4.308, 6.613, 14.212], [8.637, 10.223, 15.625], [4.561, 8.48, 19.269], [3.093, 3.551, 18.221], [2.472, 9.307, 12.748], [9.767, 8.53, 17.469], [4.021, 3.584, 15.603], [6.414, 10.1, 14.197]]}, "run_times": ["melt and quench of 2 cells with the learned potential PET-MAD, 64 runs (163 atoms): 2,264 to 5,360 s each on 4 vCPUs (AMD EPYC, Intel Xeon).", "r²SCAN relaxation, 128 runs (163 atoms): 98 to 851 s each on 16 vCPUs (AMD EPYC, Intel Xeon).", "HSE06 single point, 4 runs (163 atoms): 408 to 839 s each on 16 vCPUs (AMD EPYC, Intel Xeon)."]}